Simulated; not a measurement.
{"formula": "ZnZrF6", "space_group": "R-3", "property": "electric field gradients and quadrupole couplings", "method": {"name": "r²SCAN", "program": "dft", "known_error": "In our tests on 74 crystals, 83 quadrupole couplings of various elements lay typically 10% from the measured ones, and within 25% four times in five, though small ones can be far off."}, "notes": ["The gradients are for atoms at rest. Vzz is the tensor's principal value of largest size. A coupling is the size of eQVzz/h, for the isotope's tabulated quadrupole moment Q (Stone, IAEA, INDC(NDS)-0833, 2021).", "The remaining notes are on the crystal's structure and ground state.", "The gap of a halide in r²SCAN is typically 25 to 35% too narrow, by our tests."], "values": {"sites": {"Zn": {"Vzz_1e21_V_per_m2": -0.26, "asymmetry": 0.0, "Vzz_axis": "along c", "isotope": "67Zn", "quadrupole_coupling_size_MHz": 0.771, "highest_NQR_line_MHz": 0.231}, "Zr": {"Vzz_1e21_V_per_m2": -0.59, "asymmetry": 0.0, "isotope": "91Zr", "quadrupole_coupling_size_MHz": 2.53, "highest_NQR_line_MHz": 0.758}, "F": {"Vzz_1e21_V_per_m2": 7.03, "asymmetry": 0.13}}}, "structure": {"cell": {"a": 5.379, "c": 14.042}, "sites": [["Zn", "3a", 0, 0, 0], ["Zr", "3b", 0, 0, 0.5], ["F", "18f", 0.0004, 0.4009, 0.7503]], "relaxed_in": "r²SCAN", "starting_structure": "a calculated one from the Open Quantum Materials Database"}, "ground_state": {"method": "r²SCAN", "program": "dft", "energy_above_hull_meV_per_atom": 15, "magnetic_order": "none"}, "run_times": {"this_property": ["r²SCAN single point with electric field gradients (8 atoms, 7×7×7 k-mesh): 7 s on 4 vCPUs (AMD EPYC)."]}}